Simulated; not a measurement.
{"formula": "Co2Al3Si", "space_group": "Fd-3m", "property": "relaxed structure and formation energy", "method": {"name": "r²SCAN", "program": "dft", "known_error": "On alloys and other crystals with few anions or none in our tests, it missed measured formation enthalpies by 0.05 eV per atom and volumes by 1.5% on average. Its competing phases and elements may have used one too. Put on one zero, their energies agreed within 0.13 meV per atom in nine of ten, but about one magnetic run in fifty ended in another state."}, "notes": ["A learned potential took the relaxation's first steps, and DFT finished it. No distortion of lower symmetry was looked for, except any that an order of spins or orbitals brings, so the crystal may be unstable against one.", "The hull is built from a list of measured and predicted phases of these elements, in the same method. Most of those were relaxed by a learned potential and then loosely by DFT, which in a few left the potential's cell as it was.", "In our tests the cohesive energies of 22 transition metals missed by 0.4 eV per atom on average, and a compound carries its elements' errors in proportion.", "The states at the Fermi level are averaged over about 0.1 eV.", "The formation energy is relative to ferromagnetic fcc Co (lower in r²SCAN than its usual form), fcc Al and diamond Si.", "Our list of phases has no other structure of this formula, so none was compared.", "r²SCAN puts the magnetic metals Cr, Fe and Co too low in energy beside many of their compounds, so one that has been made can seem unstable, most of all where that element is among its competing phases. In our tests, the formation energies of CoSb, Co₂P, Zr₂Co, HfCo₂, FeGe, FeSi and Cr₃Si lay about 0.1 to 0.2 eV per atom above measured ones, but those of Pt's alloys with Cr or Fe (CrPt₃, FePt, FePt₃ and Fe₃Pt) lay about as far below."], "structure": {"origin_choice": 2, "cell": {"a": 10.618}, "sites": [["Co", "32e", 0.2161, 0.2161, 0.2161], ["Al", "48f", 0.4249, 0.125, 0.125], ["Si", "16c", 0, 0, 0]], "relaxed_in": "r²SCAN", "before_relaxation": {"source": "a guess, made by putting other elements into another crystal's structure, and relaxing or resizing it with learned potentials", "space_group": "Fd-3m", "origin_choice": 2, "cell": {"a": 10.626}, "sites": [["Co", "32e", 0.2162, 0.2162, 0.2162], ["Al", "48f", 0.4249, 0.125, 0.125], ["Si", "16c", 0, 0, 0]]}}, "values": {"formation_energy_eV_per_atom": -0.447, "energy_above_hull_meV_per_atom": 0, "cohesive_energy_eV_per_atom": 4.6, "band_gap_eV": 0.0, "states_at_fermi_level_per_eV_per_atom": 0.24, "unenhanced_sommerfeld_coefficient_mJ_per_K2_per_mol_of_atoms": 0.57, "density_g_per_cm3": 5.04, "volume_Å3_per_atom": 12.47, "magnetic_order": "none", "dimensions_of_bonding": 3, "is_polar": false, "nearest_neighbours_Å": {"Co–Si": 2.35, "Co–Al": 2.43}, "neighbours": {"Co": "3 Si at 2.35 Å, 6 Al (3 at 2.43 and 3 at 2.60 Å) and 3 Co at 2.74 Å [icosahedron]", "Al": "4 Co (2 at 2.43 and 2 at 2.60 Å), 2 Si at 2.64 Å and 8 Al (4 at 2.76 and 4 at 3.01 Å)", "Si": "6 Co at 2.35 Å and 6 Al at 2.64 Å [icosahedron]"}, "shortest_distances_of_other_pairs_Å": {"Si–Si": 3.75}, "lowest_mixture_of_other_formulas": [{"formula": "Co2Al5", "space_group": "P6_3/mmc", "share_of_atoms": 0.583, "formation_energy_eV_per_atom": -0.408, "structure_is_from": "the Materials Project"}, {"formula": "Co2AlSi2", "space_group": "P3m1", "share_of_atoms": 0.417, "formation_energy_eV_per_atom": -0.483, "structure_is_from": "our own calculations"}], "energy_above_that_mixture_meV_per_atom": -8}, "notes_on_the_results": {"notes": ["The relaxed crystal is itself among the listed phases, one built by analogy with a form of Fe₂Al₃Si.", "No lower state came from starting with parallel or opposed spins.", "It has no gap, as the valence and conduction bands overlap, by at least 0.48 eV."]}, "run_times": {"relaxation_and_ground_state": ["The learned potential PET-OMat, first guess at the structure, which DFT may not use (24 atoms): 8 s on 4 vCPUs (Intel Xeon).", "r²SCAN single point, 7 runs (24 atoms): from 8 s (128 k-points, light settings) to 25 s (7×7×7 k-mesh) on 4 vCPUs, summing to 2.0 min.", "r²SCAN single point, 4 runs (spin-polarised, light settings): from 10 s (24 atoms, 5×5×5 k-mesh) to 27 s (48 atoms, 64 k-points) on 16 vCPUs (AMD EPYC), summing to 60 s.", "r²SCAN relaxation (24 atoms, 5×5×5 k-mesh, 8 steps): 6 s on 16 vCPUs (AMD EPYC).", "r²SCAN single point with band energies, 4 runs (24 atoms, 6×6×6 k-mesh): from 6 s (bands at 18 k-points) to 15 s (bands at 110 k-points) on 16 vCPUs (AMD EPYC), summing to 40 s.", "Together these used 37 vCPU-minutes."]}}